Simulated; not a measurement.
{"formula": "C24H24I2S2Si2", "space_group": "P-1", "property": "band gap under pressure", "method": {"name": "r²SCAN+rVV10, from cells of slightly less and more volume with the shape and atoms relaxed, at 0 K", "program": "dft", "known_error": "In our tests of r²SCAN on nine mostly stiff crystals without moments, the gap's dE/d ln V was on average 1.0 eV from the measured one and its dE/dP 7 meV per GPa, though a soft crystal's error per GPa can be many times that."}, "notes": ["Its molecules, chains or layers are only weakly bound to one another, so the modulus, and any slope per GPa, is rough.", "The slopes leave out spin–orbit coupling, which can change them."], "caution": "The crystal's structure or ground state is in some doubt; see the notes after the results.", "structure": {"cell": {"a": 6.617, "b": 7.386, "c": 13.183, "alpha": 88.66, "beta": 82.13, "gamma": 76.14}, "sites": [["Si", "2i", 0.1134, 0.0757, 0.2021], ["C", "2i", 0.0479, 0.3965, 0.5877], ["C", "2i", 0.0341, 0.8912, 0.1329], ["C", "2i", 0.1354, 0.7897, 0.72], ["C", "2i", 0.1562, 0.496, 0.4142], ["C", "2i", 0.205, 0.3885, 0.5048], ["C", "2i", 0.2389, 0.2204, 0.1069], ["C", "2i", 0.3051, 0.659, 0.7438], ["C", "2i", 0.2958, 0.9713, 0.2953], ["C", "2i", 0.3153, 0.4894, 0.3301], ["C", "2i", 0.4098, 0.2747, 0.5065], ["C", "2i", 0.4421, 0.7313, 0.5774], ["C", "2i", 0.4863, 0.6218, 0.6669], ["H", "2i", -0.035, 0.7989, 0.1853], ["H", "2i", 0.0835, 0.0447, 0.9162], ["H", "2i", 0.0857, 0.3157, 0.6554], ["H", "2i", 0.1563, 0.2471, 0.0399], ["H", "2i", 0.1685, 0.805, 0.0843], ["H", "2i", 0.2291, 0.8795, 0.3493], ["H", "2i", 0.2437, 0.3541, 0.1387], ["H", "2i", 0.2792, 0.5715, 0.2627], ["H", "2i", 0.3327, 0.0797, 0.3394], ["H", "2i", 0.4012, 0.1445, 0.0819], ["H", "2i", 0.4448, 0.1915, 0.5736], ["H", "2i", 0.4429, 0.8881, 0.2547], ["S", "2i", 0.1875, 0.8702, 0.5952], ["I", "2i", 0.3109, 0.5151, 0.8827]], "relaxed_in": "r²SCAN+rVV10", "starting_structure": "a measured one from the Crystallography Open Database"}, "values": {"gap_slope_with_pressure_meV_per_GPa": -207, "gap_slope_with_log_volume_eV": 2.12, "least_direct_gap_slope_with_log_volume_eV": -1.35, "hydrostatic_bulk_modulus_GPa": 10.3}, "ground_state": {"method": "r²SCAN+rVV10", "program": "dft", "energy_above_hull_meV_per_atom": 172, "band_gap_eV": 1.26, "band_gap_with_spin_orbit_eV": 1.26, "magnetic_order": "none"}, "notes_on_the_results": {"notes": ["With 2% less and more volume (steps of 0.02 in ln V), and the shape and atoms relaxed, the pressure changes by +0.23 and −0.19 GPa, which is a bulk modulus of 10.3 GPa. Each 1% of volume changes a by 0.60%, b by 0.30% and c by 0.14%, and the angles too.", "The r²SCAN+rVV10 gap changes by −43 meV when squeezed and by +42 meV when stretched, so dE/d ln V is 2.12 eV and dE/dP is −206.6 meV per GPa.", "The least direct gap changes by +28 meV when squeezed and by −25 meV when stretched, so its dE/d ln V is −1.35 eV and its dE/dP is 131.1 meV per GPa.", "The remaining notes are on the crystal's structure and ground state.", "In our tests on crystals of molecules, so narrow a gap in r²SCAN+rVV10 was typically 25 to 40% narrower than HSE06's, which may itself be too narrow."]}, "run_times": {"this_property": ["r²SCAN+rVV10 relaxation in a fixed cell, 11 runs (54 atoms, 80 k-points): from 39 s (1 step) to 2.8 min (7 steps) on 16 vCPUs, summing to 19 min.", "r²SCAN+rVV10 single point with band energies, 3 runs (54 atoms, 18 k-points, bands at 38 k-points): 8 to 23 s each on 16 vCPUs, summing to 47 s.", "Together these used 5.2 vCPU-hours."]}}